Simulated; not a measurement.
{"formula": "HfTaGe", "space_group": "Pnma", "property": "plasma frequency and Fermi velocity", "method": {"name": "r²SCAN", "program": "The DFT code and BoltzTraP2 26.3.1", "known_error": "In our tests on 28 metals, its plasma frequencies missed the measured ones by 13% in the median and were mostly too high, most of all in the magnets Fe and FeSn, at 1.7 and 2.6 times the measured."}, "notes": ["BoltzTraP2 interpolated the bands from 420 irreducible k-points. The sums over the Fermi surface are at 300 K, without spin–orbit coupling. The plasma frequency is Drude's, unscreened. All electrons are taken to have one mean free path λ, which isn't calculated. Correlations that make electrons heavier are left out."], "values": {"plasma_frequency_eV": 3.28, "rms_fermi_velocity_1e5_m_per_s": 4.08, "resistivity_times_mean_free_path_1e-16_ohm_m2": 19.8, "lowest_plasma_frequency_eV": 2.58, "highest_plasma_frequency_eV": 4.01, "resistivity_times_mean_free_path_along_best_axis_1e-16_ohm_m2": 13.2, "resistivity_times_mean_free_path_along_worst_axis_1e-16_ohm_m2": 32.6}, "structure": {"cell": {"a": 7.002, "b": 3.635, "c": 8.525}, "sites": [["Hf", "4c", 0.0463, 0.25, 0.1649], ["Ta", "4c", 0.1316, 0.25, 0.5583], ["Ge", "4c", 0.2509, 0.25, 0.857]], "relaxed_in": "r²SCAN", "starting_structure": "a calculated one, made by putting other elements into a structure from the Materials Project or the Crystallography Open Database and relaxing it with the learned potential PET-OMat"}, "ground_state": {"method": "r²SCAN", "program": "dft", "energy_above_hull_meV_per_atom": 0, "magnetic_order": "none"}, "notes_on_the_results": {"notes": ["The plasma frequency is 4.01 eV along b, 3.08 along c and 2.58 along a, with a root mean square of 3.28. On their own k-mesh, these sums have 0.45 states per eV and atom at the Fermi level.", "The resistivity times λ is 13.2 × 10⁻¹⁶ Ω m² along b, 22.1 along c and 32.6 along a, with a harmonic mean of 19.8."]}, "run_times": {"this_property": ["r²SCAN single point with band energies, 5 runs (12 atoms, 216 k-points): from 14 s (bands at 75 k-points) to 23 s (bands at 320 k-points) on 16 vCPUs (AMD EPYC), summing to 96 s.", "BoltzTraP2, band interpolation and Boltzmann transport, 3 runs (12 atoms): from 3 s (7 bands, 75 irreducible k-points) to 3 s (7 bands, 420 irreducible k-points) on 4 vCPUs (AMD EPYC), summing to 9 s.", "Together these used 26 vCPU-minutes."]}}